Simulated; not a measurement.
{"film": "CoSi2", "face": "CoSi₂(110)", "precursor": "Co(iPr-dad)2", "co_reactants": ["Si3H8"], "abbreviations": {"iPr-dad": "1,4-diisopropyl-1,4-diazabutadiene, C8H16N2"}, "about": "A calculated cycle of thermal atomic layer deposition (ALD), in growth on one face of the film itself, so it says nothing of nucleation on another material. Its values are calculated, and use a measurement only where they say so. The precursor and the process may never have been tried, and volatility wasn't calculated. * marks an adsorbed species, (g) a gas and (s) a solid. Formulas show which atoms are joined, and no multiple bonds.", "caveat": "In rev-vdW-DF2's tests of this slab with Cl, CO and an adatom, a finer k-mesh than the energies' moved an energy of adsorption by up to 0.03 eV (1.8%), a wider cell (where the site was the same) by 0.02 eV (1.3%), and more held layers by 0.03 eV (1.8%), where the percentages are of those energies' mean size.", "series": ["Thermal ALD on CoSi₂(110) with Si3H8, in which the metal's precursor changes", "Thermal ALD on CoSi₂(110) from Co(iPr-dad)2, in which the co-reactant changes", "Thermal ALD from Co(iPr-dad)2 and Si3H8, in which the film or its face changes"], "conditions": "Co(iPr-dad)2 at 10 Pa for 2 s, then Si3H8 at 100 Pa for 10 s, each followed by 5 s in vacuum.", "method": {"slab": "The slab was cut from the crystal at rev-vdW-DF2's lattice (a = 5.349 Å), and is 7.6 Å thick, with its lowest 60% of atoms held and Co and Si outermost. In rev-vdW-DF2 its surface energy is 16% above that of the lowest face that was tried, (111), at chemical potentials midway between those of the film's equilibria with its two neighbouring solids.", "dft": "Plane-wave PAW DFT in our DFT code. Each adsorbed fragment and each step was calculated alone on a slab about 11 to 14 Å wide. Learned potentials proposed poses and paths, and rev-vdW-DF2 gave the structures and the adsorbates' harmonic vibrations. r²SCAN+rVV10, optB88-vdW and RPBE are single points on those. optB88-vdW is close kin to rev-vdW-DF2, so their agreement shows little. RPBE has no dispersion, and can leave a molecule unbound on those structures, which acts as a false barrier to its landing, so its kinetics means little for bulky precursors.", "network": "The steps were listed by rule: the loss of each ligand, the scissions of small fragments, chosen transfers of H and of ligands, and the ways to volatile products. A step outside that list may be faster. A metal complex or silane that any of our cycles doses is taken only in the pose in which it lands, even where a step makes it on the face. Some have a form that is lower by 0.2 to about 2 eV, so such a step can be far too slow. A larger ligand breaks down only by the one or two routes that a rough search with the learned potential PET-MAD found easiest, and takes H in one order. That choice matters: for one Ru precursor, adding other cycles' carbon fragments cut the growth 7 to 600 times, and the precursor's own deposition thousands of times.", "rates": "Harmonic transition-state theory, on the adsorbates' own modes less a saddle's lowest, with those under 50 cm⁻¹ raised to that, and ideal gases with their full entropy. There's no tunnelling, and equivalent paths count once. Diffusion and a molecule's landing in its adsorbed state are assumed to have no barrier. An atom joins or leaves a solid, with no barrier, as a bare adatom. On a flat face a lone one usually lies well above the solid, so the last ligand may leave more easily at a real step or island. A metal atom can also do so with one of the face's O, as at a kink, and in a further run with one halogen. Either can give etching, which may or may not be real. Where DFT's layers of a compound film's own elements, or of Al or Zn, gather into islands, atoms also pass straight between those and the solids, which can speed etching as well as growth, though a step's values are a lone adatom's. Other atoms first have to leave theirs.", "simulation": "Our own mean-field rate equations, with 15 sites a nm² and nothing fitted to measurements, ran from the clean face for up to 100 cycles. Residues can go on building up for thousands, so even a growth that isn't marked as still changing may later fall, or stop. By-products never return, one with a metal, Si or B but no C or H leaves no faster than its vapour pressure in that functional allows (where it isn't also a reactant, and the calculated solids and 100 Pa of O2 can make it up; RPBE's is often many powers of ten above the others', and can give false etching), and the face keeps its structure. In a cycle, residues stay on top and block the face, and a solid that their chemical potentials favour is only noted. The precursor was also run by itself, on the steps that all its cycles on this face share, and once more with its metal's carbides, nitrides, oxides and phosphides free to grow and one atomic layer of the film within reach. Any carbon of its own can also become graphite, with no barrier, in a third such run, and in no other. In those three its own O, and its N except on a nitride, are crowded as its other fragments are. No other solid has a surface of its own, so the model can miss the growth of an oxide that ends a real window. The cycles ended sooner only where they repeated exactly, or were very slow to integrate. Any others are marked as still changing if their deposit varied by over 5% plus 0.005 atoms a nm² in the last 30, unless they swing. A swing's mean can depend on the time steps. The metal and each calculated compound of the film's two elements can grow, with no barrier to nucleation or to mixing, though a bare metal atom reaches a compound only through its pure solid, and one atomic layer of the earlier film can react in each cycle, or in the whole of a reactant's run by itself. Many windows rest on that depth. Si or B that nothing takes up stays adsorbed, so its dose limits itself by assumption. Bare foreign adatoms that are under 1e-20 a site name no solid, unless the face also holds islands of them, or bare carbon chains.", "crowding": "A fragment's binding weakens as in DFT's layers of it, or of one with the same two or more atoms other than H, and steeply beyond the densest, which a small cell can make too sharp for a large ligand. Any other, and NH3, is raised by the layer's spreading pressure times its van der Waals footprint, and if it's volatile by at most its binding. Any attraction in DFT's layers is left out, unless single atoms gather into islands. A gas with a calculated vapour pressure counts as volatile above 1e-4 Pa, a sharp switch that can itself start or stop the growth. Only this cycle's own layers lend their curves, so another cycle on this face may crowd the same fragment differently. A molecule that may lie on top of the layer takes almost no room, so one that evaporates slowly can pile up past a layer. A metal complex's saddle is raised as its reactants are, and any other by the mean of its two sides. There are no hydrogen bonds between unlike species, so NH3 and H2O are hindered too much. In 5678 of our rev-vdW-DF2 calculations of a fragment or a saddle in a layer of another, made after this rule was chosen, the mean rise was 0.52 eV, and 0.80 eV by this rule, whose mean error was 0.50 eV (77% of the rises' mean size). 40% of those layers were of O, CO, Cl or F, and 75% on pure metals. A full layer can jam, since a step's products need their whole size in it, which can give a false lack of growth. Growth can be very sensitive to those sizes: making one residue 7% smaller cut one cycle's a hundredfold, and giving fragments that differ only in H their own sizes, in place of one, moved some onsets by over 200 K, in several functionals alike. The model also assumes that H crowds only H, that bare metal atoms crowd only each other, that a co-reactant's own O, N, halogen, Si, B, Al or Zn species crowd only each other (but for O beside a halide or oxide precursor), and that all the rest crowd each other. In DFT's layers those groups do crowd each other. The assumption stands in for a real layer's defects and for reactions on top of it, so the groups' amounts can add up to more than a real face holds. One further run has a single group. Where a layer was calculated in two cells, and its lone fragment binds more strongly in the wider one than in the narrower, that gain is left out, as is any smaller repulsion."}, "checks_against_measurements": ["This model missed our pass mark against published processes (70% of each outcome right, and temperatures within 50 K, better than guessing their median and 75% in order). So did an earlier version, whose cases guided its changes. It ran at its own doses, on flat faces, and is fitted to no case, but wasn't built blind to any. Growth counted, self-limited or not, at any temperature that the paper tried, unless one foreign solid stayed favoured. The figures are rev-vdW-DF2's. Its new cases are too few for a pass. Of 6 processes that grew the metal, it grew it in 3, but all of those are just old cases with one more dose. In 6 that grew an oxide or a nitride, it grew no metal, but nothing else either. For 7 precursors, its temperatures of decomposition were a mean 219 K from the published ones (42% of the absolute temperature; +162 K with its sign), or 120 K (23%; +40 K) if their carbon can become graphite, against 85 K for guessing their median. Many of the published ones are only upper bounds, and one is disputed. On the old cases, which are no test of the changes, it grew the metal in 19 of the 24 that did (RPBE in 4, and rev-vdW-DF2 in 2 if every adsorbate crowds every other), and wrongly in 3 of the 11 that didn't. It was off by 78 K (16%; +58 K) in 18 lowest reported temperatures of growth, against 47 K for guessing, and by 267 K (50%; +255 K) in 8 of decomposition, or 126 K (24%; +37 K) with graphite, against 86 K. Temperatures outside 50 to 650 °C count as those ends, and without graphite 9 of the 15 precursors didn't decompose below 650 °C. Most of the processes that grew the metal burn the ligands of Ru, Rh or Ir, and none confirms the model's growth from a chloride, or of a silicide or an aluminide.", "The model also missed our pass mark on published processes for Co, Cu, Ni, Pt, W and four nitrides, with no silicide or aluminide among them. They were listed beforehand, but the model was then changed after runs on closely related cycles, and a few weren't calculated. In rev-vdW-DF2 it grew the metal in 13 of 15 that did (7 if every adsorbate crowds every other, and 4 in RPBE), though two of those were only a Cu precursor's own decomposition. The count stayed at 13 until more of nitrogen's steps were added, which made it 14, but that came after these results had been seen, so the gain is no test. It grew the metal in just 2 of 12 more that had been set aside as poorer tests. It grew a conducting nitride in 2 of 10 that did, and only from 450 °C. Of 28 that gave an oxide, another nitride or nothing, it wrongly grew the conductor in 11 (4 with that crowding), and nothing in 14. With O₂ or O₃ as the only co-reactant, all 12 processes of Co, Cu, Ni and W really gave oxides, but it gave the metal in 7. It was off by a mean 122 K (23% of the absolute temperature; +89 K with its sign) in 11 lowest reported temperatures of growth, most of all on the nitrides, against 79 K for guessing their median. In 11 temperatures of decomposition, many only bounds and none on Cu or Ni, it was off by 264 K (51%; +264 K), or 135 K (26%; +84 K) with graphite, against 66 K. Those figures count as 650 °C the 2 that didn't grow below that, and the 7 that didn't decompose (1 with graphite).", "Against the tabulated enthalpies of 26 whole reactions of 12 precursors (halides, carbonyls and RuO₄), for each molecule of precursor, the mean absolute error was 1.57 eV (47% of the mean size) in rev-vdW-DF2, 1.59 (47%) in r²SCAN+rVV10, 1.94 (57%) in optB88-vdW and 1.76 (52%) in RPBE. Every one was too far uphill in every method, so the methods' spread doesn't show this error. VASP repeated three of them in all but RPBE, and was a further 0.05 to 0.36 eV uphill (2% to 13% of the error). In rev-vdW-DF2, 93 differences between them of over 0.3 eV (5.1 on average) were 15% off, and 95% had the right sign. So rev-vdW-DF2 missed our pass mark (0.5 eV and 15%). For 3 that burn two precursors' ligands, the mean absolute error was 5.53 eV (8.9% of the mean size) in rev-vdW-DF2, 4.46 (7.1%) in r²SCAN+rVV10, 5.67 (9.1%) in optB88-vdW and 4.88 (7.8%) in RPBE. So rev-vdW-DF2 missed our pass mark (the same).", "Against 15 barriers of small molecules on Ru, Rh, Ir and NiAl, derived from measurements (three are those of functionals that match molecular beams, one of them RPBE), the mean absolute error was 0.41 eV (46% of the mean size) in rev-vdW-DF2, 0.50 (55%) in r²SCAN+rVV10, 0.35 (39%) in optB88-vdW and 0.16 (18%) in RPBE. On average rev-vdW-DF2 put the 7 from the gas 0.56 eV (77%) too low, the 5 splittings on the surface 0.29 eV (31%) too low and the 3 recombinations 0.28 eV (22%) too high. In rev-vdW-DF2, 29 differences between them of over 0.2 eV (0.87 on average) were 58% off, and 86% had the right sign. So rev-vdW-DF2 missed our pass mark (0.2 eV and 25%, with differences under 50% off and 85% right in sign). RPBE met it. Trends between faces are barely tested. No measured case had a halogen, a precursor or a large ligand, or was on Mo or a silicide.", "Against 9 binding energies of H, O and small molecules on Ru, Rh and Ir, derived from measurements, the mean absolute error was 0.33 eV (29% of the mean size) in rev-vdW-DF2, 0.49 (43%) in r²SCAN+rVV10, 0.33 (29%) in optB88-vdW and 0.29 (25%) in RPBE. In rev-vdW-DF2, all of them were too strong. RPBE's error is mostly that of NH₃ and two alkanes, which it binds too weakly or not at all. In rev-vdW-DF2, 7 differences between them of over 0.2 eV (0.61 on average) were 25% off, and 100% had the right sign. So rev-vdW-DF2 missed our pass mark (0.2 eV and 25%, with differences under 50% off and 85% right in sign). Trends between faces are barely tested. No measured case had a halogen, a precursor or a large ligand, or was on Mo or a compound."], "this_network": {"fragments": 87, "steps": {"with a saddle": 111, "with no saddle on their lowest proposed path": 5, "with an estimated top": 2, "dropped, since a fragment of theirs falls apart by itself": 1}, "layers": 16}, "how_steps_are_given": "Each functional's list is the reaction energy and the barrier (electronic, in eV), and log10 of the rate constant per second at 200, 300 and 400 °C. All are for the bare face, and count from reactants that lie apart, so crowding changes them. A rate is the constant times each reactant's coverage, and a landing's is for one site at its dose's pressure. The bonds and the prefactor are rev-vdW-DF2's, and the prefactor goes with the electronic barrier at 300 °C. The lists of fastest steps rank only scissions, chosen transfers and desorption, and not additions or most other reverse steps, which may be faster.", "cycle": {"simulation": "rev-vdW-DF2's at 400 °C", "outcome": "no growth of CoSi2, with solid C favoured", "route": "A closed route for one unit of film, which doesn't run at any useful rate. It's pieced together from the commonest steps in any of that simulation's cycles, with a preference for taking up a co-reactant and for ordinary by-products.", "net": {"reaction": "Co(iPr-dad)2(g) + 2/3 Si3H8(g) → CoSi2(s) + 4 CH3CCH(g) + 4 HCN(g) + 26/3 H2(g)", "electronic energy, and free energy at 200, 300 and 400 °C with each gas at 1 bar, in eV": {"rev-vdW-DF2": [14.26, 1.77, -0.39, -2.57], "r²SCAN+rVV10": [15.97, 3.49, 1.32, -0.85], "optB88-vdW": [14.24, 1.75, -0.41, -2.59], "RPBE": [11.66, -0.82, -2.98, -5.16]}, "agreement": "The functionals disagree on the sign at 300 °C, where they differ by up to 4.30 eV, or 337% of its mean size.", "by_other_methods": {"about": "Enthalpy at 298 K, partly from measurement. The gases and the solid's free atoms are in each method, in Gaussians, with rev-vdW-DF2's vibrations. The atoms condense by their elements' measured enthalpies of sublimation (CRC Handbook, 2000), and a compound forms from its elements in rev-vdW-DF2. It has no spin–orbit coupling, whose lowering of a heavy atom would put deposition further downhill. No rate or simulation uses it. Against the tabulated enthalpies of 12 reductions of gaseous halides and oxides by H₂, the mean absolute error was 0.46 eV (20% of the mean size) in ωB97M-V, 0.55 (23%) in ωB97M(2) and 0.35 (15%) in CCSD(T). So ωB97M-V missed our pass mark (0.5 eV and 15%). On the 26 reactions by which the slabs' methods were checked, the mean absolute error was 0.72 eV (21% of the mean size) in ωB97M-V, 0.85 (25%) in ωB97M(2) and 0.32 (9.4%) in CCSD(T). On the 3 that burn ligands, the mean absolute error was 1.68 eV (2.7% of the mean size) in ωB97M-V, 1.68 (2.7%) in ωB97M(2) and 0.32 (2.1%) in CCSD(T) (on the 1 that gave a value). No scored case had Rh or Ir. The double hybrid ωB97M(2) can break down on Ni and Co complexes: it gives 4.0 eV for Ni(CO)4 → Ni + 4 CO, over twice CCSD(T)'s 1.9. No scored case had Co.", "enthalpy_at_25_°C_eV": {"ωB97M-V": 11.82, "ωB97M(2)": 11.67}}}, "doses": [{"dose": "Co(iPr-dad)2", "sum": "Co(iPr-dad)2(g) + 2 Si* → CoSi2(s) + 4 CH3CCH(g) + 4 HCN(g) + 6 H2(g)", "steps": [{"step": "Co(iPr-dad)2(g) → Co(iPr-dad)2*", "rev-vdW-DF2": [-1.9, 0.0, 3.6, 3.6, 3.6], "r²SCAN+rVV10": [-2.29, 0.0, 3.6, 3.6, 3.6], "optB88-vdW": [-2.06, 0.0, 3.6, 3.6, 3.6], "RPBE": [1.47, 1.47, -23.5, -20.6, -18.5]}, {"step": "Co(iPr-dad)2* → Co(CH3CH(CH3)NCHCNCH(CH3)CH3)(iPr-dad)* + H*", "rev-vdW-DF2": [-1.77, 0.91, 7.1, 8.5, 9.5], "r²SCAN+rVV10": [-1.58, 1.43, 1.6, 4.0, 5.6], "optB88-vdW": [-1.58, 0.98, 6.4, 7.9, 9.0], "RPBE": [-1.65, 0.14, 13.0, 13.1, 13.1], "bonds_at_the_saddle": "C–H 1.54 Å", "log10_prefactor": 16.6}, {"step": "Co(CH3CH(CH3)NCHCNCH(CH3)CH3)(iPr-dad)* → Co(iPr-dad)* + CH3CH(CH3)NCHCNCH(CH3)CH3*", "rev-vdW-DF2": [-2.17, 0.87, 4.5, 5.9, 6.9], "r²SCAN+rVV10": [-2.4, 0.62, 7.2, 8.1, 8.8], "optB88-vdW": [-2.01, 1.01, 3.0, 4.7, 5.9], "RPBE": [-2.37, 1.21, 0.9, 2.9, 4.3], "bonds_at_the_saddle": "Co–N 2.30 Å", "log10_prefactor": 13.6}, {"step": "Co(iPr-dad)* → Co* + iPr-dad*", "note": "Its lowest proposed path had no saddle. Any further barrier is the height of a pose on that path over the lowest one.", "rev-vdW-DF2": [-0.3, 0.5, 8.2, 9.2, 9.9], "r²SCAN+rVV10": [-0.36, 0.62, 6.9, 8.2, 9.0], "optB88-vdW": [-0.29, 0.47, 8.5, 9.4, 10.1], "RPBE": [-0.17, 0.26, 10.8, 11.3, 11.7], "log10_prefactor": 13.6}, {"step": "iPr-dad* → CH3CH(CH3)NCHCNCH(CH3)CH3* + H*", "rev-vdW-DF2": [-0.14, 0.48, 10.1, 10.8, 11.2], "r²SCAN+rVV10": [-0.25, 0.6, 8.9, 9.7, 10.3], "optB88-vdW": [-0.13, 0.55, 9.4, 10.1, 10.7], "RPBE": [-0.34, 0.58, 9.1, 9.9, 10.5], "bonds_at_the_saddle": "C–H 1.71 Å", "log10_prefactor": 15.0}, {"step": "CH3CH(CH3)NCHCNCH(CH3)CH3* → CH3CH(CH3)NCHCNC(CH3)CH3* + H*", "times": "2", "rev-vdW-DF2": [0.36, 1.05, 3.2, 4.8, 6.0], "r²SCAN+rVV10": [0.28, 1.07, 2.9, 4.6, 5.8], "optB88-vdW": [0.42, 1.14, 2.2, 4.0, 5.3], "RPBE": [0.67, 1.29, 0.6, 2.7, 4.2], "bonds_at_the_saddle": "C–H 1.75 Å", "log10_prefactor": 14.0}, {"step": "CH3CH(CH3)NCHCNC(CH3)CH3* → CH3CH(CH2)NCHCNC(CH3)CH3* + H*", "times": "2", "rev-vdW-DF2": [0.2, 0.9, 3.9, 5.3, 6.4], "r²SCAN+rVV10": [0.03, 0.83, 4.6, 6.0, 6.9], "optB88-vdW": [0.23, 1.02, 2.6, 4.3, 5.4], "RPBE": [0.1, 1.06, 2.1, 3.9, 5.1], "bonds_at_the_saddle": "C–H 1.53 Å", "log10_prefactor": 13.3}, {"step": "CH3CH(CH2)NCHCNC(CH3)CH3* → CH3CH(CH)NCHCNC(CH3)CH3* + H*", "times": "2", "rev-vdW-DF2": [0.11, 0.52, 9.0, 9.7, 10.3], "r²SCAN+rVV10": [-0.01, 0.49, 9.4, 10.1, 10.6], "optB88-vdW": [0.17, 0.59, 8.3, 9.1, 9.8], "RPBE": [0.17, 0.52, 9.0, 9.7, 10.3], "bonds_at_the_saddle": "C–H 1.65 Å", "log10_prefactor": 14.3}, {"step": "CH3CH(CH)NCHCNC(CH3)CH3* → CH3C(CH3)NCCHN* + CH3CHCH*", "times": "2", "rev-vdW-DF2": [-0.4, 0.73, 6.2, 7.5, 8.4], "r²SCAN+rVV10": [-0.42, 6.0, 7.3, 8.3], "optB88-vdW": [-0.39, 0.73, 6.2, 7.5, 8.4], "RPBE": [-0.58, 0.71, 6.5, 7.7, 8.6], "bonds_at_the_saddle": "C–N 2.01 Å", "log10_prefactor": 13.9}, {"step": "CH3C(CH3)NCCHN* → CH3C(CH2)NCCHN* + H*", "times": "2", "rev-vdW-DF2": [0.33, 1.02, 2.3, 4.0, 5.2], "r²SCAN+rVV10": [0.14, 1.03, 2.3, 3.9, 5.1], "optB88-vdW": [0.42, 1.04, 2.2, 3.9, 5.1], "RPBE": [0.58, 1.33, -0.9, 1.3, 2.9], "bonds_at_the_saddle": "C–H 1.63 Å", "log10_prefactor": 13.0}, {"step": "CH3C(CH2)NCCHN* → CH3C(CH)NCCHN* + H*", "times": "2", "rev-vdW-DF2": [-0.07, 0.33, 10.7, 11.2, 11.5], "r²SCAN+rVV10": [-0.11, 0.33, 10.7, 11.2, 11.5], "optB88-vdW": [-0.07, 0.36, 10.4, 10.9, 11.3], "RPBE": [-0.04, 0.36, 10.4, 10.9, 11.3], "bonds_at_the_saddle": "C–H 1.70 Å", "log10_prefactor": 14.1}, {"step": "CH3C(CH)NCCHN* → CH2C(CH)NCCHN* + H*", "times": "2", "rev-vdW-DF2": [0.41, 0.89, 3.9, 5.3, 6.3], "r²SCAN+rVV10": [0.19, 0.8, 4.9, 6.1, 7.0], "optB88-vdW": [0.47, 1.01, 2.7, 4.3, 5.4], "RPBE": [0.87, 0.1, 2.2, 3.6], "bonds_at_the_saddle": "C–H 1.55 Å", "log10_prefactor": 13.2}, {"step": "CH2C(CH)NCCHN* → CH2C(C)NCCHN* + H*", "times": "2", "rev-vdW-DF2": [0.96, 1.51, -0.7, 1.9, 3.7], "r²SCAN+rVV10": [0.94, 1.58, -1.5, 1.2, 3.1], "optB88-vdW": [1.01, 1.55, -1.2, 1.5, 3.3], "RPBE": [1.13, 1.72, -2.9, 0.0, 2.1], "bonds_at_the_saddle": "C–H 1.76 Å", "log10_prefactor": 15.1}, {"step": "CH2C(C)NCCHN* → CHC(C)NCCHN* + H*", "times": "2", "rev-vdW-DF2": [0.22, 0.56, 8.1, 9.0, 9.6], "r²SCAN+rVV10": [0.18, 0.62, 7.5, 8.5, 9.2], "optB88-vdW": [0.23, 0.6, 7.7, 8.6, 9.3], "RPBE": [0.25, 0.61, 7.6, 8.6, 9.3], "bonds_at_the_saddle": "C–H 1.79 Å", "log10_prefactor": 13.9}, {"step": "CHC(C)NCCHN* → CHC(C)N* + CCHN*", "times": "2", "rev-vdW-DF2": [-1.05, 0.82, 5.1, 6.5, 7.5], "r²SCAN+rVV10": [-1.14, 0.89, 4.3, 5.8, 6.9], "optB88-vdW": [-1.17, 0.82, 5.0, 6.5, 7.5], "RPBE": [-1.08, 0.79, 5.4, 6.8, 7.8], "bonds_at_the_saddle": "N–C 1.81 Å", "log10_prefactor": 13.7}, {"step": "CHC(C)N* → CHCC* + N*", "times": "2", "rev-vdW-DF2": [0.85, 1.34, -0.4, 2.1, 3.8], "r²SCAN+rVV10": [0.73, 1.36, -0.6, 1.9, 3.7], "optB88-vdW": [0.8, 1.29, 0.2, 2.6, 4.2], "RPBE": [0.81, 1.36, -0.5, 2.0, 3.7], "bonds_at_the_saddle": "C–N 2.15 Å", "log10_prefactor": 13.9}, {"step": "CCHN* → CHC* + N*", "times": "2", "rev-vdW-DF2": [0.66, 1.08, 2.2, 4.1, 5.5], "r²SCAN+rVV10": [0.46, 0.95, 3.6, 5.3, 6.5], "optB88-vdW": [0.61, 1.05, 2.4, 4.3, 5.7], "RPBE": [0.68, 1.17, 1.2, 3.3, 4.8], "bonds_at_the_saddle": "C–N 2.14 Å", "log10_prefactor": 13.6}, {"step": "CHCC* → C2* + CH*", "times": "2", "rev-vdW-DF2": [0.5, 1.64, -4.0, -1.0, 1.1], "r²SCAN+rVV10": [0.31, 1.75, -5.1, -2.0, 0.3], "optB88-vdW": [0.46, 1.6, -3.5, -0.6, 1.4], "RPBE": [0.43, 1.61, -3.6, -0.7, 1.3], "bonds_at_the_saddle": "C–C 2.26 Å", "log10_prefactor": 13.4}, {"step": "C2* → 2 C*", "times": "2", "rev-vdW-DF2": [0.64, 1.59, -3.5, -0.6, 1.4], "r²SCAN+rVV10": [0.49, 1.84, -6.2, -2.8, -0.5], "optB88-vdW": [0.66, 1.55, -3.1, -0.3, 1.7], "RPBE": [0.55, 1.69, -4.5, -1.5, 0.7], "bonds_at_the_saddle": "C–C 2.17 Å", "log10_prefactor": 13.3}, {"step": "C* + N* → CN*", "times": "4", "rev-vdW-DF2": [-0.33, 1.0, 2.4, 4.3, 5.5], "r²SCAN+rVV10": [-0.25, 1.32, -1.0, 1.5, 3.2], "optB88-vdW": [-0.24, 1.02, 2.3, 4.1, 5.4], "RPBE": [-0.41, 1.07, 1.7, 3.7, 5.0], "bonds_at_the_saddle": "C–N 2.11 Å", "log10_prefactor": 13.1}, {"step": "Co* → Co(s)", "reaction_energy_eV": {"rev-vdW-DF2": 1.18, "r²SCAN+rVV10": 1.08, "optB88-vdW": 1.07, "RPBE": 1.26}}, {"step": "1/2 Co(s) + Si* → 1/2 CoSi2(s)", "times": "2", "reaction_energy_eV": {"rev-vdW-DF2": -0.68, "r²SCAN+rVV10": -0.55, "optB88-vdW": -0.61, "RPBE": -0.56}}, {"step": "CH3CHCH* → CH3CCH* + H*", "times": "4", "rev-vdW-DF2": [0.15, 0.77, 5.6, 6.8, 7.7], "r²SCAN+rVV10": [-0.06, 0.69, 6.5, 7.5, 8.3], "optB88-vdW": [0.21, 0.85, 4.8, 6.1, 7.1], "RPBE": [0.28, 0.86, 4.7, 6.0, 7.0], "bonds_at_the_saddle": "C–H 1.42 Å", "log10_prefactor": 13.6}, {"step": "CH3CCH* → CH3CCH(g)", "times": "4", "rev-vdW-DF2": [2.52, 2.52, -8.2, -3.6, -0.5], "r²SCAN+rVV10": [2.87, 2.87, -11.9, -6.7, -3.1], "optB88-vdW": [2.44, 2.44, -7.3, -2.9, 0.1], "RPBE": [1.69, 1.69, 0.7, 3.6, 5.7], "log10_prefactor": 18.5}, {"step": "CHC* + H* → C2H2*", "times": "2", "rev-vdW-DF2": [-1.01, 0.82, 4.9, 6.4, 7.4], "r²SCAN+rVV10": [-0.97, 0.94, 3.6, 5.3, 6.4], "optB88-vdW": [-1.03, 0.9, 4.0, 5.6, 6.7], "RPBE": [-1.07, 0.85, 4.6, 6.1, 7.1], "bonds_at_the_saddle": "C–H 1.60 Å", "log10_prefactor": 13.6}, {"step": "C2H2* + CH* → CHCHCH*", "times": "2", "rev-vdW-DF2": [-0.79, 1.43, -1.4, 1.2, 3.0], "r²SCAN+rVV10": [-0.64, 1.68, -4.1, -1.0, 1.1], "optB88-vdW": [-0.81, 1.39, -1.0, 1.5, 3.3], "RPBE": [-0.76, 1.48, -1.9, 0.8, 2.7], "bonds_at_the_saddle": "C–C 2.43 Å", "log10_prefactor": 13.8}, {"step": "CHCHCH* + H* → CH2CHCH*", "times": "2", "rev-vdW-DF2": [0.37, 0.6, 2.9, 4.6], "r²SCAN+rVV10": [0.55, 1.42, -1.2, 1.5, 3.3], "optB88-vdW": [0.32, 1.29, 0.2, 2.6, 4.3], "RPBE": [0.28, 1.2, 1.2, 3.4, 5.0], "bonds_at_the_saddle": "C–H 1.77 Å", "log10_prefactor": 13.9}, {"step": "CH2CHCH* + H* → CH3CHCH*", "times": "2", "rev-vdW-DF2": [-0.06, 0.85, 4.4, 6.0, 7.1], "r²SCAN+rVV10": [0.14, 1.02, 2.7, 4.6, 5.9], "optB88-vdW": [-0.11, 0.89, 4.0, 5.6, 6.8], "RPBE": [-0.26, 0.84, 4.5, 6.1, 7.2], "bonds_at_the_saddle": "C–H 1.60 Å", "log10_prefactor": 13.5}, {"step": "CN* + H* → HCN*", "times": "4", "rev-vdW-DF2": [-0.37, 0.52, 7.4, 8.3, 9.0], "r²SCAN+rVV10": [-0.22, 0.87, 3.7, 5.3, 6.4], "optB88-vdW": [-0.38, 0.52, 7.4, 8.3, 9.0], "RPBE": [-0.41, 0.55, 7.1, 8.1, 8.8], "bonds_at_the_saddle": "C–H 1.75 Å", "log10_prefactor": 12.9}, {"step": "HCN* → HCN(g)", "times": "4", "rev-vdW-DF2": [1.46, 1.46, 2.2, 4.8, 6.6], "r²SCAN+rVV10": [1.75, 1.75, -0.9, 2.2, 4.4], "optB88-vdW": [1.39, 1.39, 3.0, 5.4, 7.1], "RPBE": [0.78, 0.78, 9.4, 10.7, 11.7], "log10_prefactor": 17.6}, {"step": "2 H* → H2*", "times": "6", "rev-vdW-DF2": [0.13, 0.34, 10.7, 11.4, 11.8], "r²SCAN+rVV10": [0.29, 0.49, 9.2, 10.1, 10.7], "optB88-vdW": [0.09, 0.34, 10.7, 11.4, 11.8], "RPBE": [0.07, 0.31, 11.1, 11.7, 12.1], "bonds_at_the_saddle": "H–H 1.38 Å", "log10_prefactor": 14.4}, {"step": "H2* → H2(g)", "times": "6", "rev-vdW-DF2": [0.39, 0.39, 11.3, 11.8, 12.2], "r²SCAN+rVV10": [0.52, 0.52, 9.9, 10.7, 11.2], "optB88-vdW": [0.36, 0.36, 11.6, 12.1, 12.4], "RPBE": [0.22, 0.22, 13.0, 13.1, 13.1], "log10_prefactor": 15.3}]}, {"dose": "Si3H8", "sum": "2/3 Si3H8(g) → 8/3 H2(g) + 2 Si*", "steps": [{"step": "Si3H8(g) → SiH3SiHSiH2* + 2 H*", "times": "2/3", "note": "No minimum was found for Si3H8*, whose pieces stand for it.", "rev-vdW-DF2": [-2.39, 0.0, 4.9, 4.9, 4.8], "r²SCAN+rVV10": [-2.98, 0.0, 4.9, 4.9, 4.8], "optB88-vdW": [-2.16, 0.0, 4.9, 4.9, 4.8], "RPBE": [-1.23, 0.0, 4.9, 4.9, 4.8]}, {"step": "SiH3SiHSiH2* → SiH2SiH* + SiH3*", "times": "2/3", "rev-vdW-DF2": [-0.97, 0.06, 11.6, 11.7, 11.7], "r²SCAN+rVV10": [-1.22, 0.1, 11.2, 11.3, 11.4], "optB88-vdW": [-0.86, 0.07, 11.6, 11.7, 11.7], "RPBE": [-0.83, 0.11, 11.1, 11.3, 11.4], "bonds_at_the_saddle": "Si–Si 2.40 Å", "log10_prefactor": 12.2}, {"step": "SiH2SiH* → SiH2* + SiH*", "times": "2/3", "note": "Its lowest proposed path had no saddle. Any further barrier is the height of a pose on that path over the lowest one.", "rev-vdW-DF2": [0.08, 5.2, 6.6, 7.6], "r²SCAN+rVV10": [-0.08, 0.86, 4.1, 5.7, 6.9], "optB88-vdW": [0.24, 0.7, 5.8, 7.1, 8.0], "RPBE": [-0.01, 0.72, 5.6, 7.0, 7.9], "log10_prefactor": 13.3}, {"step": "SiH3* → SiH2* + H*", "times": "2/3", "rev-vdW-DF2": [0.03, 0.17, 11.9, 12.2, 12.4], "r²SCAN+rVV10": [-0.13, 0.16, 12.1, 12.3, 12.5], "optB88-vdW": [0.15, 0.2, 11.6, 11.9, 12.2], "RPBE": [0.06, 0.19, 11.7, 12.0, 12.3], "bonds_at_the_saddle": "Si–H 2.33 Å", "log10_prefactor": 13.7}, {"step": "SiH2* → SiH* + H*", "times": "4/3", "rev-vdW-DF2": [-0.36, 0.02, 12.9, 12.9, 12.9], "r²SCAN+rVV10": [-0.53, 0.0, 13.0, 13.1, 13.1], "optB88-vdW": [-0.28, 0.09, 12.2, 12.3, 12.4], "RPBE": [-0.4, 0.0, 13.0, 13.1, 13.1], "bonds_at_the_saddle": "Si–H 2.02 Å", "log10_prefactor": 13.1}, {"step": "SiH* → Si* + H*", "times": "2", "rev-vdW-DF2": [0.36, 0.63, 7.0, 8.1, 8.9], "r²SCAN+rVV10": [0.41, 0.77, 5.5, 6.9, 7.9], "optB88-vdW": [0.27, 0.56, 7.8, 8.8, 9.5], "RPBE": [0.41, 0.68, 6.4, 7.7, 8.5], "bonds_at_the_saddle": "Si–H 2.20 Å", "log10_prefactor": 13.7}, {"step": "2 H* → H2*", "times": "8/3", "values": "as above"}, {"step": "H2* → H2(g)", "times": "8/3", "values": "as above"}]}]}, "competing_reactions": {"fastest_steps_of_each_reactant_and_ligand": {"Co(iPr-dad)2*": [{"step": "Co(iPr-dad)2* → Co(CH3CH(CH3)NCHCNCH(CH3)CH3)(iPr-dad)* + H*", "values": "as above"}, {"step": "Co(iPr-dad)2* → Co(iPr-dad)2(g)", "rev-vdW-DF2": [1.9, 1.9, 4.3, 7.7, 10.0], "r²SCAN+rVV10": [2.29, 2.29, 0.1, 4.2, 7.1], "optB88-vdW": [2.06, 2.06, 2.6, 6.3, 8.8], "RPBE": [-1.47, 0.0, 13.0, 13.1, 13.1], "log10_prefactor": 24.4}, {"step": "Co(iPr-dad)2* → Co(iPr-dad)* + iPr-dad*", "rev-vdW-DF2": [-3.81, 0.89, 5.5, 7.0, 8.2], "r²SCAN+rVV10": [-3.72, 0.59, 8.6, 9.6, 10.4], "optB88-vdW": [-3.46, 0.92, 5.1, 6.8, 7.9], "RPBE": [-3.68, 0.52, 9.4, 10.3, 10.9], "bonds_at_the_saddle": "Co–N 2.42 Å", "log10_prefactor": 14.8}], "iPr-dad*": [{"step": "iPr-dad* → CH3CH(CH3)NCHCNCH(CH3)CH3* + H*", "values": "as above"}, {"step": "iPr-dad* → iPr-dad(g)", "rev-vdW-DF2": [2.69, 2.69, -7.6, -2.7, 0.6], "r²SCAN+rVV10": [3.12, 3.12, -12.1, -6.5, -2.6], "optB88-vdW": [2.74, 2.74, -8.0, -3.1, 0.3], "RPBE": [0.35, 0.35, 13.0, 13.1, 13.1], "log10_prefactor": 21.0}]}, "the_precursor_alone": {"about": "One dose and purge of the precursor on the clean face at 400 °C, in rev-vdW-DF2's simulation.", "gases_given_off_less_taken_up_per_nm2": {"H2(g)": 9.2, "Co(iPr-dad)2(g)": -0.72, "HCN(g)": 0.61, "CH3CCH(g)": 0.029}, "left_on_each_nm2": {"Si*": 7.4, "Co*": 3.8, "CHC(C)N*": 2.2, "C2*": 1.1, "CHCHCH*": 0.55, "CHCC*": 0.09}, "one_of_its_routes": "Co(iPr-dad)2(g) → Co* + 4 CHC(C)N* + 14 H2(g) + 2 C2*", "steps": [{"step": "Co(iPr-dad)2(g) → Co(iPr-dad)2*", "values": "as above"}, {"step": "Co(iPr-dad)2* → Co(CH3CH(CH3)NCHCNCH(CH3)CH3)(iPr-dad)* + H*", "values": "as above"}, {"step": "Co(CH3CH(CH3)NCHCNCH(CH3)CH3)(iPr-dad)* → Co(iPr-dad)* + CH3CH(CH3)NCHCNCH(CH3)CH3*", "values": "as above"}, {"step": "Co(iPr-dad)* → Co* + iPr-dad*", "values": "as above"}, {"step": "iPr-dad* → CH3CH(CH3)NCHCNCH(CH3)CH3* + H*", "values": "as above"}, {"step": "CH3CH(CH3)NCHCNCH(CH3)CH3* → CH3CH(CH3)NCHCNC(CH3)CH3* + H*", "times": "2", "values": "as above"}, {"step": "CH3CH(CH3)NCHCNC(CH3)CH3* → CH3CH(CH2)NCHCNC(CH3)CH3* + H*", "times": "2", "values": "as above"}, {"step": "CH3CH(CH2)NCHCNC(CH3)CH3* → CH3CH(CH)NCHCNC(CH3)CH3* + H*", "times": "2", "values": "as above"}, {"step": "CH3CH(CH)NCHCNC(CH3)CH3* → CH3C(CH3)NCCHN* + CH3CHCH*", "times": "2", "values": "as above"}, {"step": "CH3C(CH3)NCCHN* → CH3C(CH2)NCCHN* + H*", "times": "2", "values": "as above"}, {"step": "CH3C(CH2)NCCHN* → CH3C(CH)NCCHN* + H*", "times": "2", "values": "as above"}, {"step": "CH3C(CH)NCCHN* → CH2C(CH)NCCHN* + H*", "times": "2", "values": "as above"}, {"step": "CH2C(CH)NCCHN* → CH2C(C)NCCHN* + H*", "times": "2", "values": "as above"}, {"step": "CH2C(C)NCCHN* → CHC(C)NCCHN* + H*", "times": "2", "values": "as above"}, {"step": "CHC(C)NCCHN* → CHC(C)N* + CCHN*", "times": "2", "values": "as above"}, {"step": "CH3CHCH* → CH3CCH* + H*", "times": "2", "values": "as above"}, {"step": "CH3CCH* → CH3CC* + H*", "times": "2", "rev-vdW-DF2": [0.93, 1.73, -3.1, -0.2, 1.9], "r²SCAN+rVV10": [0.89, 1.82, -4.1, -1.0, 1.2], "optB88-vdW": [0.94, 1.83, -4.2, -1.1, 1.1], "RPBE": [0.95, 1.79, -3.7, -0.7, 1.5], "bonds_at_the_saddle": "C–H 1.59 Å", "log10_prefactor": 15.1}, {"step": "CH3CC* → CH2CC* + H*", "times": "2", "rev-vdW-DF2": [0.35, 1.19, 1.0, 3.0, 4.4], "r²SCAN+rVV10": [0.24, 1.26, 0.3, 2.4, 3.9], "optB88-vdW": [0.32, 1.32, -0.4, 1.8, 3.3], "RPBE": [0.42, 1.41, -1.3, 1.1, 2.7], "bonds_at_the_saddle": "C–H 1.70 Å", "log10_prefactor": 13.4}, {"step": "CH2CC* → CHCC* + H*", "times": "2", "rev-vdW-DF2": [0.01, 0.68, 7.3, 8.4, 9.1], "r²SCAN+rVV10": [-0.14, 0.66, 7.5, 8.5, 9.2], "optB88-vdW": [0.11, 0.8, 6.1, 7.3, 8.2], "RPBE": [0.23, 0.86, 5.4, 6.8, 7.7], "bonds_at_the_saddle": "C–H 1.61 Å", "log10_prefactor": 14.4}, {"step": "CCHN* → CHC* + N*", "times": "2", "values": "as above"}, {"step": "CHCC* + N* → CHC(C)N*", "times": "2", "rev-vdW-DF2": [-0.85, 0.5, 7.3, 8.2, 8.9], "r²SCAN+rVV10": [-0.73, 0.63, 5.9, 7.0, 7.8], "optB88-vdW": [-0.8, 0.48, 7.5, 8.3, 9.0], "RPBE": [-0.81, 0.54, 6.8, 7.8, 8.5], "bonds_at_the_saddle": "C–N 2.15 Å", "log10_prefactor": 12.6}, {"step": "CHC* → C2* + H*", "times": "2", "rev-vdW-DF2": [0.43, 1.29, 0.8, 3.1, 4.6], "r²SCAN+rVV10": [0.31, 1.4, -0.4, 2.0, 3.7], "optB88-vdW": [0.41, 1.31, 0.6, 2.9, 4.5], "RPBE": [0.49, 1.3, 0.7, 2.9, 4.5], "bonds_at_the_saddle": "C–H 1.61 Å", "log10_prefactor": 14.4}, {"step": "2 H* → H2*", "times": "14", "values": "as above"}, {"step": "H2* → H2(g)", "times": "14", "values": "as above"}]}, "by_thermodynamics": {"about": "Each reactant's most favourable overall reaction by itself or with the film, whatever its rate, among the calculated solids and this network's gases, by rev-vdW-DF2's free energy at 300 °C.", "Co(iPr-dad)2": {"reaction": "20 CoSi2(s) + Co(iPr-dad)2(g) → Si3N4(s) + 21 CoSi(s) + 16 SiC(s) + 16 H2(g)", "electronic energy, and free energy at 200, 300 and 400 °C with each gas at 1 bar, in eV": {"rev-vdW-DF2": [-11.23, -21.73, -23.21, -24.68], "r²SCAN+rVV10": [-10.96, -21.47, -22.94, -24.41], "optB88-vdW": [-12.04, -22.54, -24.02, -25.49], "RPBE": [-5.83, -16.33, -17.81, -19.28]}, "agreement": "The functionals agree on the sign at 300 °C, where they differ by up to 6.21 eV, or 28% of its mean size."}, "Si3H8": {"reaction": "Si3H8(g) → 3 Si(s) + 4 H2(g)", "electronic energy, and free energy at 200, 300 and 400 °C with each gas at 1 bar, in eV": {"rev-vdW-DF2": [-0.87, -2.29, -2.55, -2.82], "r²SCAN+rVV10": [-0.72, -2.15, -2.41, -2.68], "optB88-vdW": [-0.78, -2.2, -2.47, -2.74], "RPBE": [-0.21, -1.63, -1.89, -2.16]}, "agreement": "The functionals agree on the sign at 300 °C, where they differ by up to 0.66 eV, or 28% of its mean size."}}, "decomposition_in_the_gas": {"method": "Single points in Gaussian bases in our DFT code, on PBE0-D3(BJ) structures, for the single steps that a search with the learned potential OrbMol-v2 found likeliest. Saddles have transition-state theory's rates, and bonds that break without one a ceiling, from rejoining at every collision. The rates are for 10 Pa of the vapour in 100 Pa of N2, and are forward ones alone, so less is lost where the products rejoin. Surfaces, chains and routes of several steps aren't counted, and can be far faster. Against 5 measured rates of silanes' and aluminium alkyls' eliminations at high pressure, the rates were off by a mean factor of 18.1 in ωB97M-V, 19.8 in PBE0-D3(BJ) and 86.0 in r²SCAN-D4. As free-energy barriers, in ωB97M-V, 8 differences between them of over 0.2 eV (0.68 on average) were 29% off, and 100% had the right sign. So ωB97M-V missed our pass mark (tenfold, with differences under 50% off and 85% right in sign). No transition metal's rate was checked, nor the slowing at low pressure. These rates aren't in the simulation.", "Co(iPr-dad)2": {"fastest_at_400_°C": "Co(iPr-dad)2 → Co(CH3CH(CH3)NCHCHNCHCH3)(iPr-dad) + CH3", "doubts": ["The total lacks Co(iPr-dad)2 → Co(CH3CH(CH3)NCHCHNH)(iPr-dad) + CH3CHCH2, which has no rate but may be faster."], "log10 of a ceiling on the calculated channels' forward rate per second at 200, 300 and 400 °C": {"ωB97M-V": [-4.6, -0.4, 2.6], "PBE0-D3(BJ)": [-3.8, 0.3, 3.2], "r²SCAN-D4": [-2.3, 1.6, 4.3], "ωB97M(2)": [-4.8, -0.5, 2.5]}}, "Si3H8": {"fastest_at_400_°C": "Si3H8 → SiH3SiH + SiH4", "log10 of a ceiling on the calculated channels' forward rate per second at 200, 300 and 400 °C": {"ωB97M-V": [-6.4, -2.3, 0.6], "PBE0-D3(BJ)": [-8.8, -4.2, -1.2], "r²SCAN-D4": [-8.9, -4.2, -1.1], "ωB97M(2)": [-6.9, -2.7, 0.2], "CCSD(T)": [-7.0, -2.7, 0.2]}}}}, "simulated_growth": {"about": "Simulated every 25 °C. Growth is the metal's atoms a nm² in the last cycle, and counts from 0.15. It's unlimited, as in chemical vapour deposition, if it's over 30 or if a dose of the precursor by itself still deposits over a quarter as much after 200 to 1,900 s of it, on the shared steps, which lack any traps or routes that this cycle's add. That deposit may then still be changing, by tenfold or more. What one reactant deposits otherwise is named at about that share, and etching is a net loss of the metal. Such rates assume an endless supply of gas. Self-limited growth needn't be saturated, since the cycle may clear the residues that stop a reactant by itself. A window is where growth is self-limited, the metal's share of the deposit is within 9 at.% of the film's, the precursor doesn't go on depositing with its residues, and no foreign solid is named. One is named only if it's favoured at the end of every dose (in unlimited growth, of the precursor's), among the elements and the incomplete set of compounds, nearly all binary, that were calculated. The face also has to hold over one atom a nm² of each of its foreign elements, even if only in whole ligands, so a solid may be favoured within a window too. Of several, the one that gains most for each of its atoms is named, though another may be more stable. All four functionals put every checked deposition from a halide, a carbonyl or RuO4 too far uphill, by about half of its enthalpy's mean size, so a lack of growth, or etching, may be false even where they agree.", "doubt": "The precursor's carbon has no sink in the model's main runs, so any that stays shuts the face, and limits the growth by assumption. A lack of deposition by the precursor alone, or a window's upper end, is therefore no sign that it's stable. In the other limit, if its carbon can also become graphite with no barrier, which may be too easy, the precursor alone first goes on depositing at 500 °C in rev-vdW-DF2. Only bare C atoms and chains become graphite, so any other fragments can jam the face, and delay that by over 100 K.", "rev-vdW-DF2": {"outcomes": {"50 to 100 °C": "no growth of CoSi2, with solid Si3N4 favoured", "125 to 650 °C": "no growth of CoSi2, with solid C favoured"}, "°C": [100, 150, 200, 250, 300, 350, 400], "Co in a cycle": [0, 0, 0, 0, 0, 0, 0], "Si in a cycle": [0.0099, 0, 0, 0, 0, 0, 0], "Co from the precursor alone, with no sink for its carbon": [0, 0, 0, 0, 0, 0, 0], "Co from the precursor alone, if its residues can form solids, and its carbon graphite, with no barrier": [0, 0, 0, 0, 0, 0, 0], "still_changing_in_the_last_cycle": "100 °C", "C left in broken ligands by its first dose": [16, 15, 14, 12, 12, 10, 11], "at_400_°C_where_the_cycles_give_no_growth": {"left_on_each_nm2": {"Si*": 15, "CHC(C)N*": 1.7, "CHCC*": 1.4, "C2*": 0.82}, "most_limiting_step": "The face is still slowly filling with C, of which the doses remove less than they bring."}}, "r²SCAN+rVV10": {"outcomes": {"50 to 425 °C": "no growth of CoSi2, with solid Si3N4 favoured", "450 to 650 °C": "no growth of CoSi2, with solid SiC favoured"}, "°C": [100, 150, 200, 250, 300, 350, 400], "Co in a cycle": [0, 0, 0, 0, 0, 0, 0], "Si in a cycle": [0, 0, 0, 0, 0, 0, 0], "Co from the precursor alone, with no sink for its carbon": [0, 0, 0, 0, 0, 0, 0], "Co from the precursor alone, if its residues can form solids, and its carbon graphite, with no barrier": [0, 0, 0, 0, 0, 0, 0], "still_changing_in_the_last_cycle": "75 °C", "C left in broken ligands by its first dose": [15, 15, 15, 13, 12, 12, 11], "at_400_°C_where_the_cycles_give_no_growth": {"left_on_each_nm2": {"Si*": 15, "CHC(C)N*": 2.3, "C2*": 1.6, "N*": 1.0}, "most_limiting_step": "Co(iPr-dad)2* → Co(iPr-dad)* + iPr-dad*, in the dose and purge of Co(iPr-dad)2. Its barrier on the bare face is 0.59 eV. Made ten times faster both ways, it raises the growth a few cycles later from 5.8e-08 to 5.7e-07, the most of 36 tried that pile up no residue. Over the last 20 of 200 more cycles the mean growth is 5.9e-07 with that haste, and 5.9e-08 without."}}, "optB88-vdW": {"outcomes": {"50 to 100 °C": "no growth of CoSi2, with solid Si3N4 favoured", "125 to 175 °C": "no growth of CoSi2, with solid C favoured", "200 to 250 °C": "no growth of CoSi2, with solid Si3N4 favoured", "275 to 650 °C": "no growth of CoSi2, with solid C favoured"}, "°C": [100, 150, 200, 250, 300, 350, 400], "Co in a cycle": [0, 0, 0, 0, 0, 0, 0], "Si in a cycle": [0, 0, 0, 0, 0, 0, 0], "Co from the precursor alone, with no sink for its carbon": [0, 0, 0, 0, 0, 0, 0], "Co from the precursor alone, if its residues can form solids, and its carbon graphite, with no barrier": [0, 0, 0, 0, 0, 0, 0.007], "still_changing_in_the_last_cycle": "275 to 300 °C", "C left in broken ligands by its first dose": [15, 15, 15, 12, 11, 9.9, 11], "at_400_°C_where_the_cycles_give_no_growth": {"left_on_each_nm2": {"Si*": 15, "CHC(C)N*": 2.2, "C2*": 0.91, "CHCC*": 0.9}, "most_limiting_step": "The face is still slowly filling with C, of which the doses remove less than they bring."}}, "RPBE": {"outcomes": {"50 to 650 °C": "no growth of CoSi2"}, "°C": [100, 150, 200, 250, 300, 350, 400], "Co in a cycle": [0, 0, 0, 0, 0, 0, 0], "Si in a cycle": [0.0089, 0, 0, 0, 0, 0, 0], "Co from the precursor alone, with no sink for its carbon": [0, 0, 0, 0, 0, 0, "etches all within reach"], "Co from the precursor alone, if its residues can form solids, and its carbon graphite, with no barrier": [0, 0, 0, 0, 0, 0, 0], "still_changing_in_the_last_cycle": "100 to 125 °C", "C left in broken ligands by its first dose": [0, 0, 0, 0, 0, 0, 0], "at_400_°C_where_the_cycles_give_no_growth": {"left_on_each_nm2": {"Si*": 15}, "most_limiting_step": "None was confirmed. Making Si3H8(g) → SiH3SiHSiH2* + 2 H* ten times faster both ways raises the growth a few cycles later from 0.00012 to 0.00085, the most of 9 tried that pile up no residue, but that gain fades. Over the last 20 of 200 more cycles the mean growth is 1e-05 with that haste, and 2.2e-05 without. No other step was followed so long."}}, "rev-vdW-DF2, if every adsorbate crowds every other": {"50 to 75 °C": "no growth of CoSi2", "100 °C": "no growth of CoSi2, with solid Si3N4 favoured", "125 to 225 °C": "no growth of CoSi2, with solid C favoured", "250 to 650 °C": "no growth of CoSi2"}}, "one_simulated_cycle": {"about": "Cycle 100 of rev-vdW-DF2's simulation at 400 °C, on each nm². Only the largest amounts are given.", "doses": [{"dose": "Co(iPr-dad)2", "gases_given_off_less_taken_up": {"H2(g)": 0.0089}, "left_after_its_purge": {"Si*": 15, "CHC(C)N*": 1.7, "CHCC*": 1.4, "C2*": 0.82, "CHCHCH*": 0.41}, "change_in_solids": {}}, {"dose": "Si3H8", "gases_given_off_less_taken_up": {}, "left_after_its_purge": {"Si*": 15, "CHC(C)N*": 1.7, "CHCC*": 1.4, "C2*": 0.82, "CHCHCH*": 0.41}, "change_in_solids": {}}], "atoms_still_piling_up_in_each_cycle": {"C": 0.0055}}, "simulated_window_up_to_400_°C": {"rev-vdW-DF2": "none", "r²SCAN+rVV10": "none", "optB88-vdW": "none", "RPBE": "none", "agreement": "No functional has one.", "rev-vdW-DF2, if every adsorbate crowds every other": "none"}}